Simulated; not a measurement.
{"material": "amorphous SiO₂/largely crystalline HfO₂ with an oxide layer of 75% Mg and 25% W", "family": "dipole layers between amorphous silica and largely crystalline hafnia", "design": {"dopant": "Mg", "codopant": "W", "share": 25}, "added_cations_1e14_per_cm2": {"Mg": 5.44, "W": 1.81}, "method": "Learned potentials made this structure. NEP89 quenched the two films, and PET-MAD relaxed them, and then, with every mass set to 25 u, melted the middle of the stack at 5000 K, held it at 3200 K for 4.5 ps, cooled it to 1400 K in 9 ps and then to 100 K, and relaxed it. r²SCAN at 500 eV (PAW, Γ point, dipole correction) then relaxed it for up to 12 steps, towards 0.12 eV/Å. Atoms tagged 0 stayed where the potentials put them, and those tagged 2 moved as one body. The undoped stacks' and crystalline oxides' values were calculated beforehand in the DFT code, with the same PAW files. A threshold shift is the vacuum step of a blank, which is the same stack with a layer of HfO₂, less this stack's.", "check_against_measurements": "This method missed its check: for six elements, differences between mean shifts were 0.32 V off, where 0.25 was allowed and predicting no change gives 0.44. That supports a large change's direction, and not its size. The other quantities are unchecked. No measured shift was compared for W.", "limits": "There is no silicon channel, gate metal or fixed charge, and the layer was put at the interface by hand. The potentials have no explicit long-range electrostatics. PET-MAD's energies favour large dipoles more than r²SCAN's do, so it probably exaggerates differences between layers. The slab's free faces can set its gap. The melt's height is fixed by an assumed volume for each oxide, which the added thickness mostly repeats.", "note": "This is one small glass. Its step scatters from glass to glass by 0.6 to 1.2 V, depending on the layer, so only the mean of many is a prediction. A state's shares are as the DFT code divides it among the atoms, and another division would give other shares.", "zero_of_the_shifts": "The blank only adds HfO₂ to HfO₂, which should shift nothing, yet its vacuum step lies 0.26 ± 0.05 V from that of the stack with no layer, for an unknown cause. So the zero of these shifts is unsure by about that much, and those from the blank were mostly more negative than the measured ones. This layer's mean shift is negative from the blank and positive from the stack with no layer, so the calculation doesn't show which way it moves a threshold.", "threshold_shift_of_all_cells_V": {"mean": -0.252, "standard_error": 0.067, "cells": 127, "mean_from_the_stack_with_no_layer": 0.016}, "r2SCAN": {"vacuum_step_hafnia_less_silica_eV": -1.103, "slab_gap_eV": 3.503, "highest_filled_state_shares": {"Si": 0.0, "O": 0.96, "Hf": 0.04, "Mg": 0.0, "W": 0.0}, "lowest_empty_state_shares": {"Si": 0.0, "O": 0.41, "Hf": 0.07, "Mg": 0.0, "W": 0.52}, "threshold_shift_V": -0.293, "largest_force_left_eV_per_angstrom": 0.053, "dopants": {"Mg": {"effective_coordination_number": 4.19, "oxygen_bond_angstrom": 2.005, "share_of_its_oxygens_on_Si": 0.71, "share_of_its_oxygens_on_Hf": 0.52}, "W": {"effective_coordination_number": 4.3, "oxygen_bond_angstrom": 1.82, "share_of_its_oxygens_on_Si": 0.11, "share_of_its_oxygens_on_Hf": 0.67}}, "Si_O_Si_bridges": 39, "oxygens_on_one_Si": 19, "O_O_bonds": 0}, "structure_from_the_learned_potentials": {"cell_angstrom": [10.5, 10.5, 28.0], "elements": "Si O O Si O O O O O O O O O O Si O O O O Si O Si O Si O O O Si O O Si O Si Si O O O O O Si O O Si Si Si Si Si O O O O O O Si Si O O O Si Si Si Si O O O O O O Si Si O O O O Hf O O Hf Hf O O Hf O O O O O Hf Hf O O Hf Hf O O Hf O O O O O Hf O O O Hf Hf Hf O O Hf O O O Hf O O O O O O O O Hf O Hf Hf Hf Hf O O O O O O O O Hf Hf Hf Hf O O O O Mg O W O O O Mg W O O O Mg Mg O Mg O Mg O O", "tags": "10011111001101001000000010101101100110010001010000011001001111001111100122122122222111111222112121112121222112121222112211221121211122121222111111111111111111111111", "positions_angstrom": [[5.851, 4.769, 9.553], [6.033, 1.217, 6.082], [3.886, 8.082, 8.398], [4.809, 4.109, 12.324], [0.387, 1.946, 11.357], [1.775, 5.695, 11.536], [0.046, 0.66, 9.046], [6.586, 3.322, 9.425], [4.447, 2.524, 7.809], [1.002, 2.716, 5.046], [7.091, 6.067, 15.315], [8.03, 0.968, 10.106], [8.086, 0.843, 7.768], [1.257, 7.997, 9.402], [3.244, 1.565, 8.339], [6.092, 9.52, 7.615], [1.021, 9.876, 11.102], [9.304, 9.105, 7.817], [6.905, 5.936, 5.811], [1.547, 9.244, 5.649], [5.449, 5.414, 8.061], [9.769, 4.477, 8.278], [0.288, 3.91, 7.178], [2.596, 6.413, 5.772], [3.99, 1.051, 14.9], [10.462, 9.365, 5.37], [9.135, 9.33, 10.154], [6.982, 0.121, 6.785], [4.672, 4.487, 10.713], [4.535, 2.516, 12.574], [2.14, 1.703, 5.66], [8.201, 3.127, 11.474], [8.342, 6.247, 16.313], [4.805, 9.402, 8.586], [7.857, 9.764, 5.716], [9.067, 3.169, 8.923], [0.953, 4.806, 17.276], [8.753, 5.523, 7.588], [1.642, 5.239, 5.174], [4.027, 1.123, 13.234], [5.622, 3.816, 5.91], [9.032, 7.354, 5.754], [8.516, 5.862, 6.024], [3.594, 7.97, 15.294], [4.952, 2.414, 6.258], [1.032, 0.908, 10.316], [9.152, 8.893, 6.182], [4.192, 6.049, 5.753], [2.104, 0.169, 5.108], [2.278, 7.878, 5.067], [9.487, 4.816, 5.163], [2.479, 1.515, 9.804], [0.757, 2.838, 14.242], [5.515, 5.344, 6.426], [2.284, 7.912, 8.15], [5.57, 9.252, 10.009], [2.138, 6.531, 7.327], [2.01, 1.713, 7.297], [9.068, 10.47, 8.825], [0.116, 8.608, 10.412], [0.273, 5.764, 11.1], [7.964, 2.608, 9.962], [3.814, 0.082, 8.177], [1.738, 9.137, 7.253], [10.447, 5.226, 9.575], [2.433, 7.908, 14.178], [6.757, 5.885, 10.347], [4.339, 7.778, 12.233], [5.254, 8.898, 12.991], [0.465, 4.179, 5.588], [3.65, 2.209, 5.311], [6.722, 8.599, 12.372], [7.282, 10.224, 22.888], [2.034, 3.213, 22.905], [2.092, 5.114, 18.806], [2.034, 10.217, 22.893], [4.477, 6.71, 22.954], [1.843, 8.298, 18.543], [5.906, 3.213, 21.414], [9.721, 3.216, 22.951], [7.281, 3.22, 22.881], [0.661, 10.218, 21.421], [9.723, 6.72, 22.945], [3.324, 3.416, 18.755], [9.798, 4.933, 12.185], [6.303, 1.39, 17.212], [8.638, 3.217, 18.989], [2.167, 1.562, 18.788], [7.271, 8.638, 18.808], [2.034, 6.72, 22.904], [4.477, 3.208, 22.949], [0.663, 3.219, 21.43], [1.905, 1.561, 15.188], [4.879, 8.84, 14.61], [10.046, 4.967, 21.136], [5.03, 10.302, 16.431], [2.07, 8.465, 20.942], [3.352, 8.924, 16.606], [0.829, 6.746, 19.327], [1.05, 10.339, 15.13], [7.318, 8.467, 20.936], [5.423, 4.924, 15.033], [10.044, 8.469, 21.13], [8.061, 6.95, 17.773], [2.073, 4.97, 20.948], [8.576, 8.468, 22.518], [3.326, 1.46, 22.527], [7.605, 1.319, 18.85], [3.928, 4.971, 13.386], [7.32, 4.975, 20.932], [7.309, 4.91, 18.751], [4.477, 10.21, 22.952], [6.25, 4.557, 12.982], [9.723, 10.218, 22.944], [8.573, 1.468, 22.516], [7.317, 1.468, 20.93], [1.152, 1.955, 17.049], [6.149, 10.314, 19.376], [10.045, 1.471, 21.132], [4.79, 1.461, 21.13], [8.597, 10.124, 18.687], [3.223, 6.746, 18.405], [4.795, 4.964, 21.139], [3.326, 8.46, 22.527], [6.134, 3.202, 19.261], [4.863, 2.964, 17.578], [8.573, 4.967, 22.519], [10.138, 3.365, 17.595], [5.907, 10.214, 21.419], [0.822, 3.154, 19.312], [6.176, 6.69, 19.341], [4.274, 6.556, 15.707], [2.07, 1.472, 20.942], [4.793, 8.461, 21.136], [10.317, 8.76, 13.64], [7.283, 6.719, 22.898], [6.521, 0.3, 14.99], [0.664, 6.718, 21.427], [5.912, 6.714, 21.424], [3.329, 4.961, 22.532], [9.977, 2.936, 12.726], [8.846, 9.884, 15.772], [6.805, 3.131, 15.224], [5.812, 4.881, 17.349], [8.734, 1.762, 13.896], [1.537, 9.588, 13.224], [0.684, 8.452, 16.973], [10.18, 8.846, 15.417], [8.828, 1.851, 16.799], [5.922, 8.715, 17.299], [4.173, 3.571, 15.848], [7.783, 5.034, 11.878], [7.688, 1.614, 15.365], [4.957, 10.464, 12.577], [10.185, 7.305, 11.247], [1.422, 10.221, 19.169], [5.035, 6.833, 17.635], [2.903, 6.515, 12.794], [3.772, 1.061, 17.61], [5.753, 7.494, 10.881], [2.451, 0.838, 13.047], [7.217, 9.927, 11.02], [9.482, 7.08, 15.531], [8.686, 4.763, 16.971]]}, "structure_after_r2SCAN": {"cell_angstrom": [10.5, 10.5, 28.0], "elements": "Si O O Si O O O O O O O O O O Si O O O O Si O Si O Si O O O Si O O Si O Si Si O O O O O Si O O Si Si Si Si Si O O O O O O Si Si O O O Si Si Si Si O O O O O O Si Si O O O O Hf O O Hf Hf O O Hf O O O O O Hf Hf O O Hf Hf O O Hf O O O O O Hf O O O Hf Hf Hf O O Hf O O O Hf O O O O O O O O Hf O Hf Hf Hf Hf O O O O O O O O Hf Hf Hf Hf O O O O Mg O W O O O Mg W O O O Mg Mg O Mg O Mg O O", "tags": "10011111001101001000000010101101100110010001010000011001001111001111100122122122222111111222112121112121222112121222112211221121211122121222111111111111111111111111", "positions_angstrom": [[5.878, 4.832, 9.529], [6.033, 1.217, 6.082], [3.886, 8.082, 8.398], [4.76, 4.297, 12.196], [0.358, 2.013, 11.248], [1.796, 5.821, 11.429], [0.056, 0.706, 8.973], [6.549, 3.354, 9.448], [4.447, 2.524, 7.809], [1.002, 2.716, 5.046], [7.065, 6.387, 15.036], [8.024, 1.036, 10.106], [8.086, 0.843, 7.768], [1.259, 8.012, 9.398], [3.244, 1.565, 8.339], [6.092, 9.52, 7.615], [1.056, 9.947, 11.01], [9.304, 9.105, 7.817], [6.905, 5.936, 5.811], [1.547, 9.244, 5.649], [5.449, 5.414, 8.061], [9.769, 4.477, 8.278], [0.288, 3.91, 7.178], [2.596, 6.413, 5.772], [4.015, 1.266, 14.679], [10.462, 9.365, 5.37], [9.151, 9.405, 10.138], [6.982, 0.121, 6.785], [4.625, 4.689, 10.604], [4.582, 2.692, 12.386], [2.14, 1.703, 5.66], [8.199, 3.254, 11.447], [8.337, 6.571, 16.005], [4.805, 9.402, 8.586], [7.857, 9.764, 5.716], [9.042, 3.187, 8.907], [0.975, 5.138, 16.968], [8.753, 5.523, 7.588], [1.642, 5.239, 5.174], [4.049, 1.303, 13.018], [5.622, 3.816, 5.91], [9.032, 7.354, 5.754], [8.516, 5.862, 6.024], [3.528, 8.242, 15.136], [4.952, 2.414, 6.258], [1.034, 0.97, 10.242], [9.152, 8.893, 6.182], [4.192, 6.049, 5.753], [2.104, 0.169, 5.108], [2.278, 7.878, 5.067], [9.487, 4.816, 5.163], [2.494, 1.568, 9.792], [0.824, 3.095, 14.074], [5.515, 5.344, 6.426], [2.284, 7.912, 8.15], [5.582, 9.272, 9.995], [2.138, 6.531, 7.327], [2.01, 1.713, 7.297], [9.086, 10.498, 8.797], [0.125, 8.671, 10.381], [0.284, 5.857, 11.039], [7.943, 2.664, 9.967], [3.814, 0.082, 8.177], [1.738, 9.137, 7.253], [10.446, 5.256, 9.548], [2.348, 8.168, 14.043], [6.819, 5.946, 10.278], [4.314, 7.904, 12.166], [5.227, 9.061, 12.859], [0.465, 4.179, 5.588], [3.65, 2.209, 5.311], [6.709, 8.689, 12.339], [7.315, 10.576, 22.592], [2.067, 3.565, 22.61], [2.093, 5.452, 18.517], [2.067, 10.57, 22.598], [4.51, 7.062, 22.659], [1.867, 8.641, 18.265], [5.939, 3.565, 21.118], [9.754, 3.569, 22.656], [7.314, 3.572, 22.586], [0.694, 10.57, 21.126], [9.756, 7.072, 22.65], [3.328, 3.743, 18.491], [9.827, 5.05, 12.141], [6.308, 1.688, 16.946], [8.672, 3.601, 18.724], [2.154, 1.903, 18.518], [7.308, 8.969, 18.524], [2.067, 7.072, 22.608], [4.51, 3.56, 22.654], [0.696, 3.572, 21.135], [1.971, 1.829, 15.007], [4.8, 9.116, 14.46], [10.079, 5.32, 20.84], [5.032, 10.584, 16.222], [2.103, 8.818, 20.646], [3.314, 9.195, 16.457], [0.844, 7.081, 19.033], [1.069, 10.625, 14.952], [7.351, 8.82, 20.641], [5.402, 5.197, 14.836], [10.078, 8.821, 20.834], [8.082, 7.274, 17.472], [2.106, 5.322, 20.653], [8.609, 8.82, 22.223], [3.359, 1.813, 22.231], [7.652, 1.66, 18.574], [3.86, 5.127, 13.256], [7.353, 5.328, 20.637], [7.346, 5.248, 18.456], [4.51, 10.562, 22.656], [6.193, 4.802, 12.828], [9.756, 10.57, 22.649], [8.606, 1.82, 22.22], [7.35, 1.821, 20.634], [1.128, 2.268, 16.802], [6.167, 10.651, 19.06], [10.078, 1.823, 20.836], [4.823, 1.813, 20.835], [8.63, 10.462, 18.462], [3.246, 7.058, 18.161], [4.828, 5.316, 20.843], [3.359, 8.812, 22.232], [6.175, 3.532, 18.978], [4.869, 3.257, 17.357], [8.606, 5.32, 22.223], [10.156, 3.712, 17.302], [5.94, 10.566, 21.124], [0.828, 3.516, 19.022], [6.214, 7.026, 19.05], [4.225, 6.824, 15.492], [2.103, 1.825, 20.646], [4.826, 8.814, 20.841], [10.246, 9.177, 13.409], [7.316, 7.071, 22.602], [6.512, 0.542, 14.772], [0.697, 7.071, 21.131], [5.945, 7.066, 21.129], [3.362, 5.313, 22.236], [10.016, 3.061, 12.604], [8.817, 10.181, 15.622], [6.832, 3.392, 14.965], [5.814, 5.179, 17.074], [8.795, 1.916, 13.763], [1.544, 9.845, 13.066], [0.644, 8.747, 16.74], [10.153, 9.171, 15.194], [8.804, 2.16, 16.611], [5.932, 8.992, 17.037], [4.169, 3.805, 15.623], [7.821, 5.171, 11.833], [7.669, 1.859, 15.175], [4.963, 10.618, 12.382], [10.167, 7.381, 11.216], [1.422, 10.561, 18.895], [5.05, 7.138, 17.39], [2.839, 6.691, 12.727], [3.749, 1.37, 17.352], [5.761, 7.511, 10.863], [2.472, 1.059, 12.826], [7.238, 9.986, 10.989], [9.478, 7.394, 15.215], [8.692, 5.085, 16.648]]}, "run_times": ["melt and quench of 2 cells with the learned potential PET-MAD, 64 runs (164 atoms): 1,999 to 5,488 s each on 4 vCPUs (AMD EPYC, Intel Xeon).", "r²SCAN relaxation, 128 runs (164 atoms): 104 to 896 s each on 16 vCPUs (AMD EPYC, Intel Xeon).", "HSE06 single point, 4 runs (164 atoms): 408 to 715 s each on 16 vCPUs (AMD EPYC, Intel Xeon)."]}